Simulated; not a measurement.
{"fragment": "SiCl", "formula": "SiCl", "face": "CoSi₂(110)", "about": "Part of a network of reactions for the thermal atomic layer deposition of CoSi2 on itself. The slab was cut from the crystal at rev-vdW-DF2's lattice (a = 5.349 Å), and is 7.6 Å thick, with its lowest 60% of atoms held and Co and Si outermost. In rev-vdW-DF2 its surface energy is 16% above that of the lowest face that was tried, (111), at chemical potentials midway between those of the film's equilibria with its two neighbouring solids. In rev-vdW-DF2's tests of this slab with Cl, CO and an adatom, a finer k-mesh than the energies' moved an energy of adsorption by up to 0.03 eV (1.8%), a wider cell (where the site was the same) by 0.02 eV (1.3%), and more held layers by 0.03 eV (1.8%), where the percentages are of those energies' mean size.", "method": "Plane-wave PAW DFT. rev-vdW-DF2 made the structures and vibrations, from starts that learned potentials proposed, and r²SCAN+rVV10, optB88-vdW and RPBE are single points on those structures. optB88-vdW is close kin to rev-vdW-DF2, so their agreement shows little, and RPBE has no dispersion, so it binds large fragments too weakly. A star marks what is adsorbed. Each fragment is alone in its cell on a clean face, where a film that grows is crowded and rough. Energies are electronic, with no zero-point energy unless they say so. The slab is Co30Si60, with its lowest 54 atoms held, in a cell of 1.21 nm² by 25 Å, with a dipole correction. Its k-mesh is 2×2 shifted for structures and 3×3 shifted for energies, which are extrapolated from a Gaussian smearing of 0.2 eV. Each energy had a search for lower electronic states. rev-vdW-DF2's also tested for a magnet, and the other methods have spin only where it found one. Free molecules and solids were relaxed in rev-vdW-DF2 too, in cells and meshes of their own, and each method has one cutoff for them and the slab. Atoms count as bonded within 1.22 times the sum of their covalent radii plus 0.1 Å, and hollows of different stacking aren't told apart. Wavenumbers are with the slab held still, so by the reduced mass the stretch of a bond to one of its atoms is too low, by up to about half where that atom is much the lighter.", "search": "The learned potential PET-MAD relaxed 40 starts, which were made by docking it at random sites. It then tried 16 changes to the lowest. Another learned potential relaxed 48 more starts. DFT relaxed 2 of the proposed structures.", "known_errors": ["Against 9 binding energies of H, O and small molecules on Ru, Rh and Ir, derived from measurements, the mean absolute error was 0.33 eV (29% of the mean size) in rev-vdW-DF2, 0.49 (43%) in r²SCAN+rVV10, 0.33 (29%) in optB88-vdW and 0.29 (25%) in RPBE. In rev-vdW-DF2, all of them were too strong. RPBE's error is mostly that of NH₃ and two alkanes, which it binds too weakly or not at all. In rev-vdW-DF2, 7 differences between them of over 0.2 eV (0.61 on average) were 25% off, and 100% had the right sign. So rev-vdW-DF2 missed our pass mark (0.2 eV and 25%, with differences under 50% off and 85% right in sign). Trends between faces are barely tested. No measured case had a halogen, a precursor or a large ligand, or was on Mo or a compound.", "A random 75 early fragments were searched again, about three times as hard and from another seed. In rev-vdW-DF2 that found a state over 0.1 eV lower (3% of a mean formation energy) in 6 of them, by at most 0.8 eV. The larger ones among them had had about 50 to 65 starts on PET-MAD, where later ones have 112."], "first_starts_that_became_something_else_on_PET-MAD": {"Cl* + Si*": 8}, "formation_energy_eV": {"reaction": "SiH4(g) + HCl(g) → SiCl* + 2.5 H2(g)", "rev-vdW-DF2": -1.75, "r²SCAN+rVV10": -1.98, "optB88-vdW": -1.58, "RPBE": -1.37, "range": "0.61 eV, 37% of their mean size (0.40 eV without RPBE)", "signs": "agree"}, "in_rev-vdW-DF2": {"bonded": "Si to 2 Co and 4 Si", "bonds_to_the_slab_Å": {"Si1–Co(s)": [2.54, 2.54], "Si1–Si(s)": [2.6, 2.6, 2.61, 2.61]}, "own_bonds_Å": {"Si1–Cl2": 2.08}, "bader_charge_e": 0.03, "bader_charges_e": {"Si1": 0.76, "Cl2": -0.73}, "work_function_eV": {"clean": 5.09, "with_it": 5.18}, "d_band_centre_of_the_bonded_atoms_when_clean_eV": -1.17, "largest_move_of_a_slab_atom_Å": 0.37, "wavenumbers_cm-1": "67 69 159 195 215 512", "poses_and_their_eV_above_it_on_the_structures_mesh": [["Si to 2 Co and 4 Si", 0.0], ["Si to 2 Co and 2 Si", 0.49]], "structure_Å": "Si1 0.00 0.00 1.10; Cl2 0.00 0.00 3.18; Co(s) 2.19 0.77 0.06; Co(s) -2.18 -0.76 0.06; Si(s) -1.82 1.52 0.03; Si(s) -0.48 -2.33 0.02; Si(s) 0.49 2.33 0.02; Si(s) 1.82 -1.52 0.03"}, "run_times": ["a search for a fragment's poses with the learned potential PET-MAD (92 atoms): 361 s on 16 vCPUs (Intel Xeon).", "relaxations with a learned potential, and not DFT (92 atoms): 7 s on one shared H100.", "rev-vdW-DF2 relaxation of a slab, 3 runs (90 to 92 atoms): 25 to 194 s each on 16 vCPUs (AMD EPYC, Intel Xeon).", "rev-vdW-DF2 single point on a slab, with a search for lower electronic states, 3 runs (90 to 92 atoms): 59 to 470 s each on 16 vCPUs (AMD EPYC, Intel Xeon).", "r²SCAN+rVV10 single point on a slab, with a search for lower electronic states, 2 runs (90 to 92 atoms): 132 to 214 s each on 16 vCPUs (AMD EPYC).", "optB88-vdW single point on a slab, with a search for lower electronic states, 2 runs (90 to 92 atoms): 81 to 154 s each on 16 vCPUs (Intel Xeon).", "RPBE single point on a slab, with a search for lower electronic states, 2 runs (90 to 92 atoms): 38 to 55 s each on 16 vCPUs (AMD EPYC).", "rev-vdW-DF2 force constants of an adsorbate by finite differences in the DFT code (92 atoms): 370 s on 16 vCPUs (Intel Xeon)."]}